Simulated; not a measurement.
{"formula": "CsRb2CrH6", "space_group": "Fm-3m", "property": "magnetic ordering temperature, exchange couplings and magnons", "method": {"name": "r²SCAN fit to collinear orders' energies, with a classical Monte Carlo", "program": "The DFT code and UppASD 6.0.2", "known_error": "On insulators in our tests, it came within a quarter of the measured ordering temperature for 8 of 17, and was mostly too high."}, "notes": ["The couplings are from the energies of collinear orders, with the relaxed crystal held. 13 runs were made, in cells of up to 40 atoms. The k-meshes have 12 to 24 points.", "The Curie–Weiss temperature is much rougher than an ordering temperature, and can have the wrong sign where couplings compete.", "A coupling's neighbours are the number of such pairs that an atom of its first site has, on average.", "With the same couplings, quantum spins S would have mean-field and Curie–Weiss temperatures (S + 1)/S times as large as these classical ones.", "For Cr, Mn, Fe and Ni, r²SCAN's couplings are about 1.2 to 2.2 times too strong (judging by Alaei et al., arXiv:2504.15764). Classical spins order too low, which partly hides that in the temperature.", "The remaining notes are on the crystal's structure and ground state.", "r²SCAN can choose the wrong magnetic order, or give one to a crystal that really has none."], "caution": "Some of these results are doubtful; see the notes after them.", "structure": {"cell": {"a": 9.052}, "sites": [["Cs", "4a", 0, 0, 0], ["Rb", "8c", 0.25, 0.25, 0.25], ["Cr", "4b", 0.5, 0.5, 0.5], ["H", "24e", 0.3081, 0, 0]], "relaxed_in": "r²SCAN", "starting_structure": "a calculated one from the Alexandria database"}, "values": {"neel_temperature_K": 5.2, "mean_field_temperature_K": 7.2, "curie_weiss_temperature_K": -10, "model_keeps_the_order": true, "magnon_bandwidth_meV": 1.5, "mean_spins_with_what_they_induce_μB": {"Cr": 3.0}, "chief_couplings": [{"pair": "Cr–Cr", "distance_Å": 6.4, "neighbours": 12, "spins": "half opposed", "J_meV": -0.07}, {"pair": "Cr–Cr", "distance_Å": 9.05, "neighbours": 6, "spins": "opposed", "J_meV": -0.31}]}, "ground_state": {"method": "r²SCAN", "program": "dft", "energy_above_hull_meV_per_atom": 35, "magnetic_order": "antiferromagnetic"}, "notes_on_the_results": {"notes": ["They are fitted to E = −Σ J e·e over pairs of unit vectors, so a positive J favours parallel spins. There are 4 couplings, out to 9.1 Å, which take in those of longer bonds. The fit misses the energies by 0.00 meV per spin, where those energies span 2.3 meV per spin.", "All of one atom's couplings add up to: Cr +1.87 meV. In such a sum each counts as positive where it favours this order. In the model, parallel spins lie 2.3 meV per spin above this order, with the structure held.", "In the model this order is stable against every small turn, so no spiral, canting or other order lies lower.", "The order's stiffness depends on distant couplings, which stand in for all longer ones, so the Monte Carlo's figure is rough.", "The magnons are from linear spin-wave theory without anisotropy, and the lowest branch's long waves travel at up to 1.0 km/s. Another branch, with little or no gap, reaches 1.2 km/s, by the same theory in our own scripts. The second is taken as the magnons' speed. But the long waves depend too much on distant couplings for that to be given as a value.", "The remaining notes are on the crystal's structure and ground state.", "The crystal's relaxation began in space group Pmmn with 20 atoms in the primitive cell, and ended within 0.03 Å of the higher symmetry of space group Fm-3m.", "Without a U, the gap in r²SCAN of a compound with moments on an open d shell can be several times too narrow."]}, "run_times": {"this_property": ["r²SCAN single point, 11 runs (40 atoms, spin-polarised): from 8 s (16 k-points) to 29 s (12 k-points) on 16 vCPUs (Intel Xeon), summing to 2.6 min.", "r²SCAN single point, 2 runs (20 atoms, 24 k-points, spin-polarised): 14 to 16 s each on 4 vCPUs (Intel Xeon).", "UppASD, classical Heisenberg Monte Carlo temperature scan with the model's ground state and spin waves (4 spins and 36 couplings per cell, supercells of some thousands of spins): 18 s on 16 vCPUs (AMD EPYC).", "Together these used 49 vCPU-minutes."]}}